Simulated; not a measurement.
{"formula": "Na2Ca(CO3)2", "space_group": "R-3", "property": "relaxed structure and formation energy", "method": {"name": "r²SCAN", "program": "dft", "known_error": "On oxides and halides in our tests, it missed measured formation enthalpies by 0.07 eV per atom and volumes by 1% on average. Its competing phases and elements may have used any of our builds. Put on one zero, their energies agreed within 0.13 meV per atom in nine of ten, but about one magnetic run in fifty ended in another state."}, "notes": ["A learned potential took the relaxation's first steps, and DFT finished it. No distortion of lower symmetry was looked for, except any that an order of spins or orbitals brings, so the crystal may be unstable against one.", "The hull is built from a list of measured and predicted phases of these elements, in the same method. Most of those were relaxed by a learned potential and then loosely by DFT, which in a few left the potential's cell as it was.", "The formation energy is relative to bcc Na, fcc Ca, graphite and O₂ molecules.", "The gap in r²SCAN is typically 20 to 30% too narrow, by our tests."], "structure": {"cell": {"a": 5.068, "c": 17.707}, "sites": [["Na", "6c", 0, 0, 0.1904], ["Ca", "3a", 0, 0, 0], ["C", "6c", 0, 0, 0.4183], ["O", "18f", 0.0508, 0.2758, 0.5812]], "relaxed_in": "r²SCAN", "before_relaxation": {"source": "a calculated one from the Open Quantum Materials Database", "space_group": "R-3", "cell": {"a": 5.061, "c": 17.024}, "sites": [["Na", "6c", 0, 0, 0.1914], ["Ca", "3a", 0, 0, 0], ["C", "6c", 0, 0, 0.4178], ["O", "18f", 0.046, 0.2758, 0.5817]]}}, "values": {"formation_energy_eV_per_atom": -2.126, "energy_above_hull_meV_per_atom": 14, "cohesive_energy_eV_per_atom": 5.45, "band_gap_eV": 5.4, "gap_is_direct": false, "least_direct_gap_eV": 5.62, "density_g_per_cm3": 2.61, "volume_Å3_per_atom": 11.93, "magnetic_order": "none", "dimensions_of_bonding": 3, "is_polar": false, "nearest_neighbours_Å": {"C–O": 1.29, "Ca–O": 2.33, "Na–O": 2.34}, "neighbours": {"Na": "6 O (3 at 2.34 and 3 at 2.57 Å) [3 more O at 3.15 Å]", "Ca": "6 O at 2.33 Å [CaO₆ octahedron, angles 82 to 98°]", "C": "3 O at 1.29 Å", "O": "1 C at 1.29 Å, 1 Ca at 2.33 Å and 2 Na at 2.34 and 2.57 Å"}, "shortest_distances_of_other_pairs_Å": {"Na–Na": 3.04, "Na–Ca": 3.37}, "lowest_mixture_of_other_formulas": [{"formula": "Na2Ca2(CO3)3", "space_group": "Amm2", "share_of_atoms": 0.727, "formation_energy_eV_per_atom": -2.24, "structure_is_from": "the Materials Project"}, {"formula": "Na2CO3", "space_group": "C2/m", "share_of_atoms": 0.273, "formation_energy_eV_per_atom": -1.875, "structure_is_from": "the Materials Project"}], "energy_above_that_mixture_meV_per_atom": 14}, "measured": ["Measured on Na2Ca(CO3)2 (nyerereite, Cmc21): density 2.47 g/cm³.", "Measured on Na2Ca(CO3)2 (hexagonal): density 2.54 g/cm³ (single crystal).", "Measured on Na2CaC2O6 (Pbca): volume 12.20 Å³/atom (296 K, diffraction)."], "notes_on_the_results": {"notes": ["Through its 6 O, Na shares a face with 1 Ca, edges with 3 Na, and corners with 3 Ca and 6 C. Through its 6 O, Ca shares faces with 2 Na, and corners with 6 Na and 6 C. Through its 3 O, C shares corners with 6 Na and 3 Ca.", "Another structure of this formula, in space group Pbca, lies 9 meV per atom below the crystal. That structure has a formation energy of −2.135 eV per atom and 12.0 Å³ per atom, and is listed with 88 atoms in its primitive cell. On its own mesh of k-points, that structure's gap is 5.2 eV in r²SCAN. The Materials Project or the COD lists a sample in that space group.", "No moments survive from a start with parallel spins.", "The band gap is indirect, from the zone-boundary point k = (0.5, 0, 0.5) to Γ. The least direct gap lies at the zone-boundary point k = (0, 0, 1.5). Here k is in the reciprocal axes of the conventional cell."]}, "run_times": {"relaxation_and_ground_state": ["The learned potential PET-MAD, first guess at the structure, which DFT may not use (11 atoms): 19 s on 4 vCPUs (Intel Xeon).", "r²SCAN single point, 2 runs (11 atoms): 7 s (320 k-points) and 9 s (81 k-points, spin-polarised) on 4 vCPUs (Intel Xeon).", "r²SCAN relaxation (11 atoms, 81 k-points, 5 steps): 9 s on 4 vCPUs (Intel Xeon).", "r²SCAN single point with band energies, 2 runs (11 atoms, 81 k-points): 11 s (bands at 91 k-points) and 11 s (bands at 35 k-points) on 4 vCPUs (Intel Xeon).", "Together these used 4.4 vCPU-minutes."]}}